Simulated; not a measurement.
{"formula": "Sc3RhZn8", "space_group": "R3m", "property": "relaxed structure and formation energy", "method": {"name": "r²SCAN", "program": "dft", "known_error": "On alloys and other crystals with few anions or none in our tests, it missed measured formation enthalpies by 0.05 eV per atom and volumes by 1.5% on average. Its competing phases and elements may have used any of our builds. Put on one zero, their energies agreed within 0.13 meV per atom in nine of ten, but about one magnetic run in fifty ended in another state."}, "notes": ["A learned potential took the relaxation's first steps, and DFT finished it. No distortion of lower symmetry was looked for, except any that an order of spins or orbitals brings, so the crystal may be unstable against one.", "The hull is built from a list of measured and predicted phases of these elements, in the same method. Most of those were relaxed by a learned potential and then loosely by DFT, which in a few left the potential's cell as it was.", "In our tests the cohesive energies of 22 transition metals missed by 0.4 eV per atom on average, and a compound carries its elements' errors in proportion.", "The states at the Fermi level are averaged over about 0.1 eV.", "A label such as Sc1 counts that element's sites, in the structure's order.", "The formation energy is relative to hcp Sc (ferromagnetic in r²SCAN, unlike the real metal; the moments lower that metal by about 40 meV per Sc atom), fcc Rh and hcp Zn.", "Our list of phases has no other structure of this formula, so none was compared."], "structure": {"cell": {"a": 5.071, "c": 25.118}, "sites": [["Sc", "3a", 0, 0, 0], ["Sc", "3a", 0, 0, 0.1253], ["Sc", "3a", 0, 0, 0.5137], ["Rh", "3a", 0, 0, 0.6232], ["Zn", "3a", 0, 0, 0.3153], ["Zn", "3a", 0, 0, 0.8168], ["Zn", "9b", 0.1669, 0.8331, 0.9011], ["Zn", "9b", 0.1681, 0.8319, 0.3975]], "relaxed_in": "r²SCAN", "before_relaxation": {"source": "a calculated one from the Alexandria database", "space_group": "R3m", "cell": {"a": 5.132, "c": 25.334}, "sites": [["Sc", "3a", 0, 0, 0], ["Sc", "3a", 0, 0, 0.1246], ["Sc", "3a", 0, 0, 0.5134], ["Rh", "3a", 0, 0, 0.6228], ["Zn", "3a", 0, 0, 0.3153], ["Zn", "3a", 0, 0, 0.8164], ["Zn", "9b", 0.1669, 0.8331, 0.9007], ["Zn", "9b", 0.1678, 0.8322, 0.3976]]}}, "values": {"formation_energy_eV_per_atom": -0.426, "energy_above_hull_meV_per_atom": 46, "cohesive_energy_eV_per_atom": 2.87, "band_gap_eV": 0.0, "states_at_fermi_level_per_eV_per_atom": 0.41, "unenhanced_sommerfeld_coefficient_mJ_per_K2_per_mol_of_atoms": 0.96, "density_g_per_cm3": 6.77, "volume_Å3_per_atom": 15.54, "magnetic_order": "none", "dimensions_of_bonding": 3, "is_polar": true, "nearest_neighbours_Å": {"Zn–Zn": 2.5, "Sc–Rh": 2.75, "Sc–Zn": 2.88}, "neighbours": {"Sc1": "12 Zn (3 at 2.88, 3 at 2.96 and 6 at 3.00 Å), 3 Rh at 3.13 Å and 1 Sc at 3.15 Å", "Sc2": "12 Zn (6 at 2.96, 3 at 2.99 and 3 at 3.11 Å) and 4 Sc (1 at 3.15 and 3 at 3.24 Å)", "Sc3": "1 Rh at 2.75 Å, 12 Zn (6 at 2.88, 3 at 3.02 and 3 at 3.27 Å) and 3 Sc at 3.24 Å", "Rh": "4 Sc (1 at 2.75 and 3 at 3.13 Å) and 12 Zn (6 at 2.89, 3 at 3.00 and 3 at 3.07 Å)", "Zn1": "6 Zn (3 at 2.50 and 3 at 2.54 Å), 3 Sc at 2.96 Å and 3 Rh at 3.00 Å [icosahedron]", "Zn2": "6 Zn (3 at 2.57 and 3 at 2.60 Å) and 6 Sc (3 at 2.99 and 3 at 3.02 Å) [icosahedron]", "Zn3": "6 Zn at 2.50 to 2.57 Å, 4 Sc (3 at 2.88 and 1 at 3.11 Å) and 2 Rh at 2.89 Å [icosahedron]", "Zn4": "6 Zn at 2.51 to 2.60 Å, 5 Sc (2 at 2.96, 2 at 3.00 and 1 at 3.27 Å) and 1 Rh at 3.07 Å [icosahedron]"}, "lowest_mixture_of_other_formulas": [{"formula": "ScZn2", "space_group": "P6/mmm", "share_of_atoms": 0.5, "formation_energy_eV_per_atom": -0.407, "structure_is_by_analogy": true}, {"formula": "ScRhZn4", "space_group": "F-43m", "share_of_atoms": 0.5, "formation_energy_eV_per_atom": -0.537, "structure_is_from": "Alexandria"}], "energy_above_that_mixture_meV_per_atom": 46}, "notes_on_the_results": {"notes": ["No lower state came from starting with parallel or opposed spins."]}, "run_times": {"relaxation_and_ground_state": ["The learned potential PET-MAD, first guess at the structure, which DFT may not use (12 atoms): 10 s on 4 vCPUs (AMD EPYC).", "r²SCAN single point, 8 runs (12 atoms): from 14 s (196 k-points, light settings) to 48 s (196 k-points, spin-polarised, light settings) on 4 vCPUs (AMD EPYC), summing to 3.6 min.", "r²SCAN single point, 4 runs (24 atoms, spin-polarised, light settings): from 21 s (98 k-points) to 52 s (128 k-points) on 16 vCPUs (AMD EPYC), summing to 2.4 min.", "r²SCAN relaxation (12 atoms, 242 k-points, 5 steps): 15 s on 16 vCPUs (AMD EPYC).", "r²SCAN single point with band energies (12 atoms, 256 k-points, bands at 150 k-points): 17 s on 16 vCPUs (AMD EPYC).", "Together these used 62 vCPU-minutes."]}}